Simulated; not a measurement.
{"formula": "CeMoF6", "space_group": "P312", "property": "a calculation that gave no result", "of": {"calculation": "a calculation of field gradients", "settings": {"element": "Mo", "spin_orbit": false}}, "method": {"name": "a calculation of field gradients, for the crystal as relaxed in r²SCAN+U (U = 1 eV on Ce and 2.7 eV on Mo)", "program": "dft"}, "notes": ["The remaining notes are on the crystal's structure and ground state.", "The gap in r²SCAN+U may be too narrow, but a U on Mo or W can also open a gap in a crystal that is really a metal.", "r²SCAN+U can choose the wrong magnetic order, or give one to a crystal that really has none."], "caution": "The crystal's structure or ground state is in some doubt; see the notes after the results.", "structure": {"cell": {"a": 5.355, "c": 5.349}, "sites": [["Ce", "1a", 0, 0, 0], ["Mo", "1d", "1/3", "2/3", 0.5], ["F", "6l", 0.0324, 0.358, 0.2638]], "relaxed_in": "r²SCAN+U (U = 1 eV on Ce and 2.7 eV on Mo)", "starting_structure": "a calculated one from the Alexandria database"}, "ground_state": {"method": "r²SCAN+U", "program": "dft", "energy_above_hull_meV_per_atom": 80, "magnetic_order": "ferromagnetic"}, "notes_on_the_results": {"notes": ["The electrons settled in another state when they were calculated again.", "The remaining notes are on the crystal's structure and ground state.", "The crystal's relaxation moved far from the starting structure.", "The crystal's relaxation began in space group C2 with 8 atoms in the primitive cell, and ended within 0.03 Å of the higher symmetry of space group P312."]}, "run_times": {"this_calculation": ["r²SCAN+U single point with electric field gradients, 2 runs (8 atoms, 300 k-points, spin-polarised): 1.7 to 2.0 min each on 16 vCPUs (Intel Xeon)."]}}